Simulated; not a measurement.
{"formula": "SrIrF5", "space_group": "C2/c", "property": "elastic stiffness", "method": {"name": "r²SCAN, from the stresses under small strains with the atoms relaxed, at 0 K", "program": "dft", "known_error": "In our tests of r²SCAN on semiconductors and insulators without moments, the bulk modulus was typically 6% from the measured one (167 crystals), and the shear modulus 4%, mostly too high (57)."}, "notes": ["The values leave out spin–orbit coupling.", "The remaining notes are on the crystal's structure and ground state.", "In our tests on compounds of Rh, Ir, Pd, Pt or Au with oxygen or a halogen, the gap in r²SCAN was typically 30 to 50% narrower than HSE06's, which may itself be too wide.", "With spin–orbit coupling a gap in r²SCAN is usually too narrow, so it needn't be nearer the real one than the gap without."], "caution": "Some of these results are doubtful; see the notes after them.", "values": {"bulk_modulus_GPa": null, "shear_modulus_GPa": null, "young_modulus_GPa": null, "poisson_ratio": null, "elastically_stable": null, "elastic_constants_GPa": null, "density_g_per_cm3": 5.32}, "structure": {"cell": {"a": 9.494, "b": 6.921, "c": 7.804, "beta": 114.22}, "sites": [["Sr", "4e", 0, 0.4585, 0.25], ["Ir", "4a", 0, 0, 0], ["F", "4e", 0, 0.0863, 0.25], ["F", "8f", 0.0105, 0.2886, 0.9721], ["F", "8f", 0.229, 0.0237, 0.6176]], "relaxed_in": "r²SCAN", "starting_structure": "a calculated one from the Alexandria database"}, "ground_state": {"method": "r²SCAN", "program": "dft", "energy_above_hull_meV_per_atom": 94, "magnetic_order": "none"}, "notes_on_the_results": {"notes": ["A strain of about 1% moves atoms by up to 0.30 Å, too far for the stresses to be taken as linear in it, so there are no reliable elastic constants. The crystal is very soft along that motion, or unstable. Atoms of the site F1, counting that element's sites in the structure's order, move furthest, one of them roughly along [201], under the strain ε₂ = −1%, ε₄ = +1.5% (x along a and y in the plane of a and b).", "A linear fit to the stresses all the same gives, in GPa, C₁₁ = 155, C₁₂ = 8.2, C₁₃ = 48.8, C₂₂ = 112, C₂₃ = 44.7, C₃₃ = 106, C₄₄ = 12.3, C₅₅ = 48.2, C₆₆ = 7.5, C₁₅ = 54.1, C₂₅ = −18.9, C₃₅ = −25.7, C₄₆ = −1.6 (atoms relaxed under strains of about 1%, x along a and y in the plane of a and b). Hill's mean of those gives a bulk modulus of 63.4 GPa and a shear modulus of 21.0 GPa. These numbers may be far off, and don't count as results."]}, "run_times": {"this_property": ["r²SCAN relaxation in a fixed cell for the elastic constants, 8 runs (14 atoms, 72 k-points): from 9 s (4 steps) to 18 s (8 steps) on 16 vCPUs (AMD EPYC), summing to 1.9 min."]}}